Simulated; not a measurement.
{"material": "P2₁/c MoO₂(010) on Fd-3m LaPt₂(111)", "family": "joints between two conductors", "design": {"substrate": "LaPt2", "film": "MoO2", "fit": 1}, "method": "One abrupt interface between two stoichiometric slabs in vacuum, at 0 K, with the film strained to the substrate. Indices are on the axes of each space group's standard setting. Each crystal was relaxed beforehand in r²SCAN+rVV10 in VASP. The learned potential PET-MAD ranked its faces and endings, and with D3 chose the arrangement, and but for magnetic metals and some other magnets set the film's thinning and inner displacements and each slab's far face, which DFT holds as they are. r²SCAN+rVV10 in our DFT code (PAW, 480 eV, dipole correction) relaxed up to 6 Å on each side of the interface, and the same atoms of each slab alone, for up to three pairs of endings. The values are those of the pair with the highest work of separation less the cost of its two cuts, which is the potential's less what the bare slabs gain in DFT.", "check_against_measurements": {"summary": "The works were compared with published values for 30 pairs. The 6 pairs of solid elements, whose values rest on estimated surface energies, were 0.27 J/m² off (root mean square), but the 24 of a metal on a carbide, nitride or boride, mostly measured as liquid drops and then raised by 28% (the median by which the solid metals' calculated surface energies exceed their liquids' measured surface tensions), were 1.3 J/m² too high on average, and their differences hardly beat predicting none (1.15 against 1.26 J/m²). The work functions of 41 faces, nearly all of elements, were 0.31 eV off, and 0.11 eV too low on average. Works between other compounds, and the distance, are unchecked. About a fifth of the library was added after this comparison: most of its magnets, ordered alloys and semimetals, every crystal of over 24 atoms, and those with Pr, Nd or a noble gas.", "properties": {"work of separation": {"bar": "missed, with an error in a change of 1.18 J/m², against a bar of 0.45 and 1.44 for predicting no change", "least_change_taken_as_resolved": "1.45 J/m²"}, "contact potential": {"bar": "missed, with an error in a change of 0.41 eV, against a bar of 0.30 and 0.82 for predicting no change", "least_change_taken_as_resolved": "0.45 eV"}}}, "warnings": ["MoO₂ is taken to have no magnetic order, and so has no spin here, whether or not r²SCAN would give it a moment.", "Nothing tests how far the two crystals would react in time, or whether this interface could be grown. Other faces, endings or oxygen contents can give very different values."], "substrate": {"formula": "LaPt2", "space_group": "Fd-3m", "lattice_lengths_A": [7.801, 7.801, 7.801], "face": "(111)", "cells_in_the_ending": 1, "outer_planes_before_relaxing": "La, Pt at 0.6 Å, La at 1.1 Å, Pt₃ at 2.8 Å", "on_the_relaxed_bare_face": "each element's outermost atom lies at a depth of 0.0 Å for La and 0.5 Å for Pt", "bare_work_function_eV": 3.43}, "film": {"formula": "MoO2", "space_group": "P2_1/c", "lattice_lengths_A": [5.534, 4.865, 5.636], "face": "(010)", "cells_in_the_ending": 1, "outer_planes_before_relaxing": "O₂, Mo₂ at 1.1 Å, O₂ at 2.1 Å, O₂ at 2.5 Å", "on_the_relaxed_bare_face": "each element's outermost atom lies at a depth of 0.0 Å for O and 1.3 Å for Mo", "note": "The lattice lengths are the unstrained crystal's, and the bare levels the strained film's.", "bare_work_function_eV": 6.16}, "fit": "1 cell of MoO₂(010) on 1 of LaPt₂(111), with [101] along [10-1], in 26.3 Å² and 48 atoms; the film is strained by −0.1% and −2.2% in the plane and +1.4% along its normal", "values": {"work_of_separation_J_per_m2": 3.02, "shortest_distance_across_A": 2.24, "contact_potential_eV": 2.74}, "standard_errors": {}, "definitions": {"work_of_separation_J_per_m2": "The energy to part the interface into two relaxed slabs, with the film still strained.", "shortest_distance_across_A": "The shortest distance between an atom of the substrate and one of the film.", "contact_potential_eV": "The film's work function less the substrate's, on the bare faces that join."}, "search": ["the learned potential PET-MAD, with D3's dispersion, relaxed 48 placings of 3 pairs of endings, and has a work of separation of 3.00 J/m² for this one", "LaPt₂ ends, before relaxing and in one cell of its face, in La, Pt at 0.6 Å, La at 1.1 Å, Pt₃ at 2.8 Å", "MoO₂ ends, before relaxing and in one cell of its face, in O₂, Mo₂ at 1.1 Å, O₂ at 2.1 Å, O₂ at 2.5 Å"], "other_endings": ["in the same DFT with LaPt₂ ending in Pt, La at 0.6 Å, Pt₃ at 2.3 Å, which ranks 0.46 J/m² behind: contact potential +2.25 eV and work of separation 2.47 J/m², with a bare work function of 3.91 eV for LaPt₂ and O–Pt nearest across (its joined cell's furthest atom, of O, moved 0.77 Å)", "in the same DFT with LaPt₂ ending in La, Pt₃ at 1.7 Å, which ranks 0.94 J/m² behind: contact potential +3.80 eV and work of separation 1.98 J/m², with a bare work function of 2.36 eV for LaPt₂ and O–La nearest across (its joined cell's furthest atom, of O, moved 0.40 Å)"], "bonding": "shortest distance across 2.24 Å (O–La, the film's atom first); contacts within 1.17 times their covalent radii and 0.7 Å of both atoms' shortest: O–La 15.2 per nm² at 2.24–2.53 Å, Mo–Pt 3.8 per nm² at 2.58 Å", "structure": {"cell_A": [[5.516, 0.0, 0.0], [-2.758, 4.777, 0.0], [0.0, 0.0, 38.4]], "symbols": "Pt Pt Pt La Pt La Pt Pt Pt La Pt La Pt Pt Pt La Pt La O O Mo Mo O O O O Mo Mo O O O O Mo Mo O O O O Mo Mo O O O O Mo Mo O O", "substrate_atoms": 18, "positions_from_the_learned_potential_A": [[4.16, 0.79, 6.76], [1.36, 0.79, 6.76], [2.76, 3.22, 6.77], [-0.0, 3.19, 7.81], [2.76, 1.59, 8.94], [5.51, 0.0, 9.42], [1.38, 2.39, 11.14], [-1.38, 2.39, 11.14], [2.76, 0.0, 11.14], [0.0, 0.0, 12.82], [0.02, 3.17, 13.36], [2.75, 1.61, 13.96], [-1.43, 4.05, 15.51], [1.32, 4.04, 15.65], [-0.06, 1.67, 15.67], [2.69, 1.74, 17.41], [-2.66, 4.72, 17.83], [-0.07, 3.41, 18.66], [1.36, 0.72, 31.64], [4.17, 0.27, 31.36], [2.68, 0.84, 30.28], [0.11, 0.73, 30.19], [4.21, 1.9, 29.41], [1.37, 2.0, 29.33], [0.01, 4.35, 28.93], [2.85, 4.2, 28.86], [-1.18, 3.17, 27.83], [1.28, 3.28, 27.77], [2.77, 2.23, 26.88], [0.09, 2.08, 26.77], [-1.3, 4.49, 26.44], [1.39, 4.63, 26.36], [2.66, 0.9, 25.39], [0.2, 0.75, 25.32], [4.23, 1.84, 24.43], [1.39, 2.0, 24.34], [0.0, 4.39, 23.91], [2.85, 4.24, 23.8], [-1.16, 3.11, 22.97], [1.25, 3.26, 22.88], [2.76, 2.16, 22.09], [0.07, 2.0, 21.87], [-1.24, 4.23, 21.24], [1.43, 4.46, 21.18], [2.67, 0.96, 20.67], [0.25, 0.66, 20.29], [4.08, 1.72, 19.48], [1.54, 2.16, 19.57]], "relaxed_positions_A": [[4.16, 0.79, 6.76], [1.36, 0.79, 6.76], [2.76, 3.22, 6.77], [-0.0, 3.19, 7.81], [2.76, 1.59, 8.94], [5.51, 0.0, 9.42], [1.38, 2.39, 11.14], [-1.38, 2.39, 11.14], [2.76, 0.0, 11.14], [0.0, 0.0, 12.82], [0.02, 3.17, 13.35], [2.75, 1.6, 13.98], [-1.4, 4.01, 15.52], [1.34, 4.0, 15.62], [-0.04, 1.63, 15.63], [2.7, 1.7, 17.46], [-2.69, 4.73, 17.81], [-0.03, 3.36, 18.54], [1.34, 0.73, 31.67], [4.15, 0.28, 31.38], [2.66, 0.85, 30.31], [0.09, 0.74, 30.22], [4.19, 1.91, 29.44], [1.35, 2.02, 29.36], [-0.01, 4.36, 28.96], [2.83, 4.21, 28.89], [-1.2, 3.18, 27.86], [1.26, 3.29, 27.8], [2.75, 2.24, 26.91], [0.07, 2.09, 26.8], [-1.32, 4.5, 26.47], [1.37, 4.65, 26.39], [2.64, 0.91, 25.42], [0.18, 0.76, 25.35], [4.2, 1.84, 24.46], [1.36, 2.01, 24.36], [-0.02, 4.39, 23.95], [2.82, 4.24, 23.85], [-1.17, 3.13, 22.98], [1.23, 3.27, 22.9], [2.73, 2.2, 22.08], [0.06, 1.97, 21.9], [-1.24, 4.32, 21.38], [1.42, 4.45, 21.2], [2.73, 0.96, 20.7], [0.33, 0.64, 20.28], [4.15, 1.71, 19.53], [1.54, 2.16, 19.6]], "largest_force_eV_per_A": 0.075}, "run_times": ["structure search with the learned potential PET-MAD and D3 (48 atoms): 158 s on 16 vCPUs (AMD EPYC).", "r²SCAN+rVV10 relaxation of a slab in our DFT code, 6 runs (18 to 48 atoms): 19 to 345 s each on 16 vCPUs (AMD EPYC, Intel Xeon).", "r²SCAN+rVV10 single point of a slab in our DFT code, 5 runs (18 to 48 atoms): 22 to 129 s each on 16 vCPUs (AMD EPYC, Intel Xeon).", "r²SCAN+rVV10 relaxation of a slab in our DFT code, 2 runs (18 atoms): 50 to 55 s each on 16 vCPUs (AMD EPYC).", "r²SCAN+rVV10 single point of a slab in our DFT code, 2 runs (18 atoms): 56 to 58 s each on 16 vCPUs (AMD EPYC)."]}